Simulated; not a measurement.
{"subject": "Diffusion of one In adatom on W(100)", "series": ["Adatoms on W(100), in which the adatom changes", "In adatoms on metals' bcc (100) faces, in which the substrate's metal changes"], "substrate": "The cell has W₉₆ and one adatom, in 12.65 × 12.65 Å at 90°, and is 23.4 Å high. It was cut from the bcc crystal (a = 3.162 Å in r²SCAN+rVV10), and its lowest 32 atoms are held. The clean slab was relaxed in each semilocal method, also from one random shake, after which it distorted by up to 0.27 Å in r²SCAN+rVV10 (which lowers the cell by 1.60 eV). Each method keeps its own lowest structure, and the others' began from r²SCAN+rVV10's. No other reconstruction was tried, whatever the real face does.", "method": {"r²SCAN+rVV10": "Plane-wave PAW in the DFT code, with a cutoff of 450 eV (the middle of a smooth one), 3 × 3 k-points centred on Γ, Gaussian smearing of 0.15 eV extrapolated to zero, and a dipole correction. Sites and saddles were run without spin, unless a test of each found a lower magnetic state. Each site and saddle is converged to 0.03 eV/Å on DFT's own forces, and each saddle's DFT curvature along its path is negative or nearly zero, unless a doubt says otherwise. Forces had an SCF tolerance of 1e-6 eV an atom, which is looser than the default. Each energy had the default, and the program's search for lower electronic states. In a magnetic slab that search keeps the order of the slab's moments.", "PBEsol": "Converged in the same way at its own lattice constant (-0.2%), with a cutoff of 420 eV. Its points began at r²SCAN+rVV10's, and it had no search of its own for other sites or paths.", "RPBE": "Converged in the same way at its own lattice constant (+1.1%), with a cutoff of 420 eV. Its points began at r²SCAN+rVV10's, and it had no search of its own for other sites or paths.", "search": "The learned potential PET-MAD-S v1.6.0, corrected to this case's 28 r²SCAN+rVV10 points, proposed the structures. From 9 unlike places it found 1 site and traced 2 paths between sites, and 3 exchanges with one surface atom, of which DFT followed the lowest if it came within about 0.6 eV of the hops. Every energy here is DFT's, but which sites a saddle joins, and the stability of each point in other directions, rest on that corrected potential.", "left_out": "The energies have no zero-point or thermal part, and no spin–orbit coupling. The cell is neutral, and the surface has no defects but those named."}, "known_errors": ["Against 87 measured barriers on flat faces, mostly of metals, r²SCAN+rVV10's median error is 26% (0.08 eV), more often too high than too low, which misses our mark of 20%. Between cases that share an adatom or a substrate and differ by over 0.1 eV, it has the right order in 169 of 186 pairs, with a mean error of 47% of the mean difference. The measurements have errors too, and those of different laboratories sometimes differ severalfold. On the 67 that all three have, the median errors are 25% in r²SCAN+rVV10, 26% in PBEsol and 19% in RPBE.", "Against 26 measured adsorption energies of metal atoms, nearly all on metals, r²SCAN+rVV10's median error is 26% (0.53 eV; always guessing the measured median gives 15%), and it binds too strongly in 21. That misses our mark of 10%.", "A harder search from other starts, begun on another potential, was made for 24 random cases of this sort. It changed none of 31 barriers by over 0.03 eV, and 2 more had a value in only one of the searches. Rearranged structures are only met by chance, and it met one over 0.1 eV below the usual search's lowest in 1 of those cases. In one its lowest site was 1.6 eV (20%) higher.", "In 15 random cases on flat metals, two more layers with a finer k-mesh and more vacuum changed barriers by a mean of 0.01 eV (2% of their mean size) and at most 0.03 eV, and adsorption energies by a mean of 0.04 eV (1% or less of their mean size) and at most 0.14 eV. In 1 case the larger cell gave no barrier. In one more the two cells' lowest sites were unlike structures, 2.8 eV apart.", "In 11 random cases on flat metals, a wider cell changed barriers by a mean of 0.01 eV (3% of their mean size) and at most 0.07 eV, and adsorption energies by a mean of 0.04 eV (1% of their mean size) and at most 0.11 eV. In one more the two cells' lowest sites were unlike structures, 1.1 eV apart."], "meanings": "An adsorption energy is from the clean slab and the free atom, and is negative where the atom binds. A barrier for hopping is the highest saddle on the lowest route that was found from the adatom's lowest site to a copy of it, less that site's energy. A structure counts as rearranged, and not as a site, if an atom of the slab has left its place, or if the adatom lies over 2 Å below where it would touch the slab from above (by covalent radii). In an exchange the adatom takes a surface atom's place, and that atom becomes the adatom. Its barrier also counts from the lowest site.", "doubts": ["Some of these results are doubtful; see the notes after them."], "energies_eV": {"barrier for hopping, in the easiest direction": {"r²SCAN+rVV10": 0.835, "PBEsol": 0.824, "RPBE": 0.606}, "barrier for hopping, in any other direction": {"r²SCAN+rVV10": 1.193, "PBEsol": 1.168, "RPBE": 0.886}, "barrier for exchange with a surface atom": {"r²SCAN+rVV10": 1.746, "PBEsol": 1.57, "RPBE": 1.501}, "adsorption energy": {"r²SCAN+rVV10": -4.053, "PBEsol": -3.992, "RPBE": -3.042}}, "agreement_between_methods": ["The barrier for hopping spans 0.229 eV among these 3 methods, or 30% of their mean size.", "The adsorption energy spans 1.011 eV among these 3 methods, or 27% of their mean size.", "Of the easiest hop and exchange, the easiest hop is lower in r²SCAN+rVV10, PBEsol and RPBE.", "They agree on the sign of each energy that more than one of them gives."], "rates_per_second": {"about": "At 25, 100, 250 and 400 °C, for crossing one copy of that saddle from the site that its barrier counts from, by transition-state theory with no tunnelling or recrossing. Every method takes r²SCAN+rVV10's prefactors, which treat the adatom alone, on a held slab, as a quantum harmonic oscillator. The prefactors haven't been checked against measurements, and an error of 0.1 eV in a barrier changes a rate 49-fold at 25 °C and 5.6-fold at 400 °C.", "hopping, in the easiest direction": {"prefactor": "3.8e12, 3.8e12, 3.8e12, 3.8e12 (from vibrations of 3.1, 3.2 and 3.8 THz at the site, and 3.0 and 3.4 THz across the saddle)", "r²SCAN+rVV10": "2.9e-2, 2.0e1, 3.4e4, 2.1e6", "PBEsol": "4.5e-2, 2.8e1, 4.4e4, 2.6e6", "RPBE": "2.2e2, 2.5e4, 5.5e6, 1.1e8", "fastest_over_slowest": "7.4e3, 1.2e3, 1.6e2, 52"}, "hopping, in any other direction": {"prefactor": "3.9e12, 3.9e12, 3.9e12, 3.9e12 (from vibrations of 3.1, 3.2 and 3.8 THz at the site, and 2.7 and 3.7 THz across the saddle)", "r²SCAN+rVV10": "2.7e-8, 3.0e-4, 1.3e1, 4.6e3", "PBEsol": "7.1e-8, 6.6e-4, 2.2e1, 7.0e3", "RPBE": "4.2e-3, 4.2e0, 1.1e4, 9.1e5", "fastest_over_slowest": "1.5e5, 1.4e4, 9.1e2, 2.0e2"}, "exchange with a surface atom": {"prefactor": "3.8e12, 3.8e12, 3.8e12, 3.8e12 (assumed to be that for hopping in the easiest direction, so these rates may be tenfold off or more)", "r²SCAN+rVV10": "1.2e-17, 1.0e-11, 5.7e-5, 3.2e-1", "PBEsol": "1.1e-14, 2.4e-9, 2.9e-3, 6.7e0", "RPBE": "1.6e-13, 2.0e-8, 1.3e-2, 2.2e1", "fastest_over_slowest": "1.4e4, 2.0e3, 2.3e2, 68"}}, "routes_in_r²SCAN+rVV10": {"barrier for hopping, in the easiest direction": "On the corrected potential the route has 2 moves, of 3.0 and 3.0 Å, and advances by (-3.2, -3.2) Å.", "barrier for hopping, in any other direction": "On the corrected potential the route has 2 moves, of 3.0 and 3.3 Å, and advances by (-3.2, 3.2) Å.", "barrier for exchange with a surface atom": "On the corrected potential the W atom that is pushed out ends 4.8 Å from where the adatom was."}, "sites_and_saddles_in_r²SCAN+rVV10": {"lowest site": {"place": "a fourfold hollow", "nearest_neighbours_A": "1 W at 2.85, 1 W at 2.86, 2 W at 2.88, 1 W at 3.09", "height_over_the_clean_slab's_outermost_atom_A": 1.64, "most_displaced_atom_of_the_slab": "W, by 0.22 Å", "adatom's_Bader_charge_e": -0.19, "adatom's_Hirshfeld_moment_muB": 0.0, "cell's_moment_muB": 0.86, "change_in_the_work_function_eV": 0.0, "atoms_around_the_adatom_A": "In 0.00 0.00 0.00; W 1.63 -1.63 -1.67; W -1.67 1.67 -1.61; W 1.84 1.50 -1.63; W -1.50 -1.84 -1.63; W 0.09 -0.08 -3.09"}, "saddle of the hop in the easiest direction": {"energy_over_the_lowest_site_eV": 0.835, "place": "a bridge", "nearest_neighbours_A": "2 W at 2.78", "height_over_the_clean_slab's_outermost_atom_A": 2.1, "most_displaced_atom_of_the_slab": "W, by 0.06 Å", "adatom's_Bader_charge_e": 0.02, "adatom's_Hirshfeld_moment_muB": -0.01, "cell's_moment_muB": 7.31, "change_in_the_work_function_eV": -0.08, "adatom's_rough_share_of_the_motion_along_the_path": 0.98, "atoms_around_the_adatom_A": "In 0.00 0.00 0.00; W 0.20 -1.83 -2.08; W -0.20 1.83 -2.08; W -2.94 1.41 -2.07; W 2.94 -1.41 -2.07; W 1.55 0.03 -3.57; W -1.55 -0.03 -3.57; W 3.34 1.42 -2.10; W -3.34 -1.42 -2.10"}, "saddle of the hop in another direction": {"energy_over_the_lowest_site_eV": 1.193, "place": "a bridge", "nearest_neighbours_A": "2 W at 2.77", "height_over_the_clean_slab's_outermost_atom_A": 2.25, "most_displaced_atom_of_the_slab": "W, by 0.22 Å", "adatom's_Bader_charge_e": 0.02, "adatom's_Hirshfeld_moment_muB": 0.0, "cell's_moment_muB": 0.55, "change_in_the_work_function_eV": -0.08, "adatom's_rough_share_of_the_motion_along_the_path": 0.98, "atoms_around_the_adatom_A": "In 0.00 0.00 0.00; W -1.61 -0.23 -2.24; W 1.61 0.23 -2.24; W 0.01 -1.58 -3.70; W -0.01 1.59 -3.70; W -1.77 -2.94 -2.22; W 1.77 2.95 -2.22"}, "saddle of the exchange": {"energy_over_the_lowest_site_eV": 1.746, "nearest_neighbours_A": "1 W at 2.85, 1 W at 2.88, 1 W at 2.90, 1 W at 2.94", "height_over_the_clean_slab's_outermost_atom_A": 1.28, "most_displaced_atom_of_the_slab": "W, by 1.74 Å, with its neighbours 1 W at 2.44, 1 W at 2.55, 1 W at 2.67, 1 W at 2.80 Å", "adatom's_Bader_charge_e": -0.11, "adatom's_Hirshfeld_moment_muB": 0.0, "change_in_the_work_function_eV": 0.05, "adatom's_rough_share_of_the_motion_along_the_path": 0.46, "atoms_around_the_adatom_A": "In 0.00 0.00 0.00; W -0.96 2.37 -1.27; W 2.33 -1.02 -1.34; W -1.84 -2.17 -0.55; W 0.83 0.55 -2.77; W 2.49 2.02 -1.30; W -2.31 0.52 -2.73; W 0.76 -2.60 -2.69"}, "end of the exchange": {"nearest_neighbours_A": "1 W at 2.84, 1 W at 2.91, 1 W at 2.99, 1 W at 3.02, 1 W at 3.07, 1 W at 3.08, 1 W at 3.21, 1 W at 3.22, 1 W at 3.27", "height_over_the_clean_slab's_outermost_atom_A": 0.53, "most_displaced_atom_of_the_slab": "W, by 2.96 Å, with its neighbours 1 W at 2.46, 1 W at 2.54, 1 W at 2.55 Å", "place": "in the place of the atom that it pushed out", "adatom's_Bader_charge_e": 0.13, "adatom's_Hirshfeld_moment_muB": 0.0, "change_in_the_work_function_eV": -0.3, "atoms_around_the_adatom_A": "In 0.00 0.00 0.00; W -1.88 -1.91 0.95; W 1.52 1.50 -1.98; W -1.65 1.48 -2.00; W 1.52 -1.69 -1.98; W 3.01 -0.05 -0.59; W -1.63 -1.67 -2.01; W -3.16 -0.24 -0.49; W -0.21 -3.17 -0.50; W -0.17 3.22 -0.57; W -0.05 -0.10 -3.56"}}, "clean_surface": {"work_function_eV": {"r²SCAN+rVV10": 4.43, "PBEsol": 4.42, "RPBE": 4.17}, "top_layer's_d_band_centre_from_the_Fermi_level_eV": {"r²SCAN+rVV10": {"W": 0.11}}, "largest_Hirshfeld_moment_of_an_atom_muB": {"r²SCAN+rVV10": 0.47, "PBEsol": 0.0, "RPBE": 0.0}}, "free_atom": {"moment_muB": {"r²SCAN+rVV10": 1.0, "PBEsol": 1.0, "RPBE": 1.0}}, "notes_on_the_results": {"doubts": ["For the saddle of the hop in the easiest direction and clean slab, the program warned in r²SCAN+rVV10 that a lower electronic state was seen but not reached.", "The clean slab is magnetic in r²SCAN+rVV10 (up to 0.47 μB on an atom), but not in PBEsol and RPBE. That magnetism may be an error of the functional, which its values then carry."]}, "run_times": ["r²SCAN+rVV10 relaxation of a bulk metal in the DFT code (1 atoms): 9 s on 8 vCPUs (AMD EPYC).", "r²SCAN+rVV10 relaxation of a clean slab (96 atoms): 1,709 s on 16 vCPUs (AMD EPYC).", "search for sites and paths on the learned potential PET-MAD-S v1.6.0 (97 atoms): 320 s on 8 vCPUs (Intel Xeon).", "r²SCAN+rVV10 single points that steer the search in the DFT code, 4 runs (97 atoms): 12 to 23 s each on one H100.", "search for sites and paths on the learned potential PET-MAD-S v1.6.0, corrected to the DFT points so far, 3 runs (97 atoms): 301 to 600 s each on 8 vCPUs (AMD EPYC).", "r²SCAN+rVV10 points that settle a minimum, and its search for lower states, in the DFT code, 2 runs (97 atoms): 102 to 155 s each on one H100.", "r²SCAN+rVV10 points that settle a saddle, and its search for lower states, in the DFT code, 3 runs (97 atoms): 181 to 296 s each on one H100.", "r²SCAN+rVV10 single point of a clean slab, with the search for lower states, in the DFT code (96 atoms): 4,902 s on 16 vCPUs (AMD EPYC).", "r²SCAN+rVV10 states of a free atom in the DFT code (1 atoms): 169 s on 8 vCPUs (AMD EPYC).", "r²SCAN+rVV10 single points for the adatom's vibrations in the DFT code, 3 runs (97 atoms): 69 to 77 s each on one H100.", "PBEsol relaxation of a bulk metal in the DFT code (1 atoms): 8 s on 8 vCPUs (AMD EPYC).", "PBEsol relaxation of a clean slab, 2 runs (96 atoms): 51 to 537 s each on 16 vCPUs (AMD EPYC).", "PBEsol single point of a clean slab, with the search for lower states, in the DFT code (96 atoms): 509 s on 16 vCPUs (AMD EPYC).", "PBEsol states of a free atom in the DFT code (1 atoms): 49 s on 8 vCPUs (AMD EPYC).", "PBEsol points that settle a minimum, and its search for lower states, in the DFT code (97 atoms): 53 s on one H100.", "PBEsol points that settle a saddle, and its search for lower states, in the DFT code, 3 runs (97 atoms): 46 to 51 s each on one H100.", "RPBE relaxation of a bulk metal in the DFT code (1 atoms): 7 s on 8 vCPUs (AMD EPYC).", "RPBE relaxation of a clean slab, 2 runs (96 atoms): 40 to 506 s each on 16 vCPUs (AMD EPYC).", "RPBE single point of a clean slab, with the search for lower states, in the DFT code (96 atoms): 444 s on 16 vCPUs (AMD EPYC).", "RPBE states of a free atom in the DFT code (1 atoms): 86 s on 8 vCPUs (AMD EPYC).", "RPBE points that settle a minimum, and its search for lower states, in the DFT code (97 atoms): 46 s on one H100.", "RPBE points that settle a saddle, and its search for lower states, in the DFT code, 3 runs (97 atoms): 39 to 63 s each on one H100."]}